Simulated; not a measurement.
{"material": "amorphous SiO₂/largely crystalline HfO₂ with an oxide layer of 75% Sn and 25% Tc", "family": "dipole layers between amorphous silica and largely crystalline hafnia", "design": {"dopant": "Tc", "codopant": "Sn", "share": 75}, "added_cations_1e14_per_cm2": {"Sn": 5.44, "Tc": 1.81}, "method": "Learned potentials made this structure. NEP89 quenched the two films, and PET-MAD relaxed them, and then, with every mass set to 25 u, melted the middle of the stack at 5000 K, held it at 3200 K for 4.5 ps, cooled it to 1400 K in 9 ps and then to 100 K, and relaxed it. r²SCAN at 500 eV (PAW, Γ point, dipole correction) then relaxed it for up to 12 steps, towards 0.12 eV/Å. Atoms tagged 0 stayed where the potentials put them, and those tagged 2 moved as one body. The undoped stacks' and crystalline oxides' values were calculated beforehand in the DFT code, with the same PAW files. A threshold shift is the vacuum step of a blank, which is the same stack with a layer of HfO₂, less this stack's. In trials with Tc alone, no chain of bonds joined the silica to the hafnia in 8 of 11 cells. The shift of such a cell is that of two separate faces with the oxide between them, and not of a bonded gate stack.", "check_against_measurements": "This method missed its check: for six elements, differences between mean shifts were 0.32 V off, where 0.25 was allowed and predicting no change gives 0.44. That supports a large change's direction, and not its size. The other quantities are unchecked. No measured shift was compared for Sn. No measured shift was compared for Tc.", "limits": "There is no silicon channel, gate metal or fixed charge, and the layer was put at the interface by hand. The potentials have no explicit long-range electrostatics. PET-MAD's energies favour large dipoles more than r²SCAN's do, so it probably exaggerates differences between layers. The slab's free faces can set its gap. The melt's height is fixed by an assumed volume for each oxide, which the added thickness mostly repeats.", "note": "This is one small glass. Its step scatters from glass to glass by 0.6 to 1.2 V, depending on the layer, so only the mean of many is a prediction. A state's shares are as the DFT code divides it among the atoms, and another division would give other shares.", "zero_of_the_shifts": "The blank only adds HfO₂ to HfO₂, which should shift nothing, yet its vacuum step lies 0.26 ± 0.05 V from that of the stack with no layer, for an unknown cause. So the zero of these shifts is unsure by about that much, and those from the blank were mostly more negative than the measured ones.", "threshold_shift_of_all_cells_V": {"mean": 0.016, "standard_error": 0.079, "cells": 110, "mean_from_the_stack_with_no_layer": 0.303}, "r2SCAN": {"vacuum_step_hafnia_less_silica_eV": -0.319, "slab_gap_eV": 0.431, "highest_filled_state_shares": {"O": 0.95, "Si": 0.0, "Hf": 0.05, "Sn": 0.0, "Tc": 0.0}, "lowest_empty_state_shares": {"O": 0.49, "Si": 0.0, "Hf": 0.02, "Sn": 0.02, "Tc": 0.47}, "threshold_shift_V": -0.477, "largest_force_left_eV_per_angstrom": 0.335, "dopants": {"Sn": {"effective_coordination_number": 4.99, "oxygen_bond_angstrom": 2.03, "share_of_its_oxygens_on_Si": 0.19, "share_of_its_oxygens_on_Hf": 0.59}, "Tc": {"effective_coordination_number": 4.23, "oxygen_bond_angstrom": 1.752, "share_of_its_oxygens_on_Si": 0.11, "share_of_its_oxygens_on_Hf": 0.22}}, "Si_O_Si_bridges": 44, "oxygens_on_one_Si": 8, "O_O_bonds": 0}, "structure_from_the_learned_potentials": {"cell_angstrom": [10.5, 10.5, 30.0], "elements": "O Si O O Si O O O Si O O O Si Si O O Si O O Si Si Si O O O O O O O Si Si O O Si O Si Si O Si O O O O O O O Si O O Si O Si O Si O Si O O O Si O O O Si O O Si Si O O O O O O Hf O O Hf O Hf O Hf O O Hf O O O O O O Hf O O Hf Hf O O Hf O Hf O O O O O O Hf Hf Hf O Hf O Hf Hf O Hf O O O O Hf O O O Hf Hf O O Hf O O O Hf O O Hf O O O Hf O O O Sn O O Tc O O Sn O Sn O O O Sn O O O Tc O O Sn O O O O Sn O O", "tags": "111010011110011110000000011011011100110100001000111110100110100100001011222122221211212122112121111122112111112221121122112212211222121112221221111111111111111111111111111", "positions_angstrom": [[1.214, 9.336, 11.539], [10.47, 10.282, 11.253], [5.938, 6.108, 9.17], [5.727, 4.44, 7.361], [5.899, 8.368, 11.096], [9.86, 3.636, 5.962], [4.069, 10.345, 7.7], [7.334, 7.954, 10.409], [2.258, 1.469, 14.234], [7.094, 3.963, 9.822], [5.783, 7.548, 12.491], [3.89, 1.062, 5.358], [5.192, 7.603, 6.146], [5.867, 1.098, 10.97], [0.786, 4.663, 9.767], [3.209, 5.804, 9.21], [1.589, 5.986, 9.313], [2.062, 2.992, 5.71], [9.553, 6.292, 6.12], [6.739, 4.906, 8.519], [4.602, 10.347, 6.155], [10.162, 10.208, 6.588], [0.714, 2.523, 7.898], [4.682, 3.587, 5.274], [3.867, 2.398, 7.616], [9.929, 0.18, 12.781], [2.002, 3.079, 11.315], [0.279, 1.008, 5.79], [8.848, 2.2, 9.034], [8.431, 8.625, 9.433], [3.622, 2.554, 5.997], [1.352, 7.064, 10.488], [3.795, 1.996, 14.47], [9.913, 5.836, 13.174], [6.201, 0.14, 6.322], [4.479, 6.776, 8.989], [1.351, 7.775, 11.946], [0.364, 1.109, 10.387], [4.22, 1.172, 8.642], [3.078, 1.133, 9.84], [7.399, 4.626, 5.386], [4.439, 8.884, 5.448], [8.222, 4.952, 7.833], [5.248, 6.187, 5.351], [5.656, 1.266, 9.349], [1.017, 6.368, 7.827], [5.783, 4.693, 5.769], [9.318, 7.638, 8.455], [0.511, 4.899, 12.439], [0.588, 3.897, 11.19], [0.008, 7.343, 12.81], [2.986, 1.761, 11.371], [2.331, 0.972, 12.648], [8.778, 4.847, 6.286], [5.876, 10.003, 11.336], [7.301, 9.563, 6.825], [8.658, 9.953, 6.046], [1.236, 2.737, 14.442], [2.709, 7.616, 12.794], [10.303, 7.266, 7.211], [7.317, 1.804, 11.258], [10.142, 0.188, 8.142], [4.367, 7.405, 7.516], [8.182, 2.876, 10.355], [7.586, 9.566, 8.428], [0.325, 8.695, 6.557], [10.347, 1.604, 8.909], [0.586, 2.57, 6.282], [9.541, 3.312, 11.17], [6.732, 8.081, 6.423], [9.327, 9.484, 10.467], [4.634, 7.968, 10.114], [8.818, 9.574, 22.712], [5.318, 6.852, 22.911], [1.819, 8.326, 24.297], [5.204, 6.674, 15.231], [3.56, 1.93, 24.721], [0.065, 0.489, 23.191], [5.311, 4.322, 22.715], [0.065, 5.738, 23.198], [7.171, 6.677, 17.231], [5.32, 8.325, 24.302], [3.441, 0.317, 17.668], [1.737, 0.302, 15.233], [7.066, 0.488, 23.198], [1.807, 5.475, 19.218], [7.064, 1.927, 24.726], [5.399, 2.677, 18.975], [0.068, 9.621, 24.664], [1.816, 6.851, 22.909], [3.402, 8.292, 20.852], [8.802, 4.102, 20.599], [1.815, 1.602, 22.905], [0.03, 2.99, 20.592], [8.812, 3.074, 24.302], [0.038, 6.704, 19.351], [3.741, 5.512, 20.956], [5.791, 5.242, 18.824], [10.416, 1.774, 18.901], [7.035, 2.969, 20.997], [1.812, 3.073, 24.298], [7.071, 9.621, 24.674], [5.566, 4.504, 13.674], [7.022, 5.536, 21.07], [3.568, 7.181, 24.721], [0.13, 8.204, 20.764], [3.428, 0.255, 20.889], [5.364, 4.091, 20.576], [1.67, 9.502, 20.458], [1.071, 4.003, 15.945], [0.064, 1.926, 24.722], [3.566, 5.738, 23.196], [8.817, 6.852, 22.91], [7.082, 1.513, 19.554], [1.86, 3.952, 20.583], [8.815, 1.604, 22.909], [2.008, 9.799, 16.984], [1.95, 2.374, 19.204], [3.57, 9.624, 24.672], [0.069, 7.179, 24.725], [0.069, 0.254, 21.059], [8.896, 9.464, 20.527], [5.323, 9.572, 22.716], [5.316, 1.6, 22.912], [8.825, 5.529, 19.205], [8.819, 8.325, 24.299], [7.065, 5.737, 23.199], [0.036, 5.47, 21.082], [3.683, 2.994, 20.854], [3.565, 0.488, 23.195], [7.056, 4.37, 24.676], [1.822, 9.573, 22.711], [7.119, 8.308, 20.838], [5.312, 3.076, 24.3], [7.185, 0.269, 21.145], [9.878, 8.972, 15.457], [5.269, 9.251, 20.616], [8.806, 4.324, 22.718], [7.07, 7.178, 24.726], [1.812, 4.322, 22.715], [7.216, 6.838, 19.465], [0.058, 4.37, 24.672], [3.561, 4.373, 24.672], [0.886, 10.435, 18.585], [3.78, 1.494, 19.261], [4.612, 1.891, 11.676], [2.589, 8.204, 15.951], [9.249, 10.28, 14.43], [5.267, 7.694, 19.196], [8.377, 5.595, 12.733], [6.652, 6.176, 13.623], [5.504, 0.152, 19.245], [4.108, 3.864, 14.908], [1.89, 8.139, 18.768], [10.124, 5.539, 14.795], [0.036, 6.393, 17.257], [3.295, 7.09, 14.588], [5.7, 4.27, 16.358], [8.726, 0.34, 19.042], [2.659, 5.242, 14.507], [5.549, 5.839, 17.061], [2.897, 3.705, 16.528], [9.249, 1.171, 15.341], [9.176, 6.933, 16.046], [8.57, 2.82, 19.001], [7.652, 9.936, 14.137], [8.861, 8.017, 18.99], [3.879, 6.258, 17.415], [3.371, 6.849, 19.424], [7.813, 7.324, 14.767], [0.161, 2.872, 17.227]]}, "structure_after_r2SCAN": {"cell_angstrom": [10.5, 10.5, 30.0], "elements": "O Si O O Si O O O Si O O O Si Si O O Si O O Si Si Si O O O O O O O Si Si O O Si O Si Si O Si O O O O O O O Si O O Si O Si O Si O Si O O O Si O O O Si O O Si Si O O O O O O Hf O O Hf O Hf O Hf O O Hf O O O O O O Hf O O Hf Hf O O Hf O Hf O O O O O O Hf Hf Hf O Hf O Hf Hf O Hf O O O O Hf O O O Hf Hf O O Hf O O O Hf O O Hf O O O Hf O O O Sn O O Tc O O Sn O Sn O O O Sn O O O Tc O O Sn O O O O Sn O O", "tags": "111010011110011110000000011011011100110100001000111110100110100100001011222122221211212122112121111122112111112221121122112212211222121112221221111111111111111111111111111", "positions_angstrom": [[1.319, 9.558, 11.426], [10.469, 10.344, 11.22], [5.946, 6.121, 9.168], [5.727, 4.44, 7.361], [5.875, 8.515, 11.026], [9.86, 3.636, 5.962], [4.069, 10.345, 7.7], [7.326, 8.015, 10.446], [2.688, 1.962, 14.167], [7.118, 3.999, 9.838], [5.814, 7.774, 12.53], [3.89, 1.062, 5.358], [5.192, 7.603, 6.146], [5.925, 1.221, 10.881], [0.747, 4.789, 9.733], [3.23, 5.793, 9.221], [1.62, 6.058, 9.296], [2.062, 2.992, 5.71], [9.553, 6.292, 6.12], [6.739, 4.906, 8.519], [4.602, 10.347, 6.155], [10.162, 10.208, 6.588], [0.714, 2.523, 7.898], [4.682, 3.587, 5.274], [3.867, 2.398, 7.616], [9.891, 0.243, 12.726], [2.052, 3.138, 11.103], [0.279, 1.008, 5.79], [8.867, 2.244, 9.022], [8.447, 8.634, 9.429], [3.622, 2.554, 5.997], [1.473, 7.252, 10.364], [4.263, 2.432, 14.238], [10.281, 6.04, 13.046], [6.201, 0.14, 6.322], [4.479, 6.776, 8.989], [1.655, 8.021, 11.785], [0.338, 1.182, 10.388], [4.22, 1.172, 8.642], [3.125, 1.096, 9.855], [7.399, 4.626, 5.386], [4.439, 8.884, 5.448], [8.222, 4.952, 7.833], [5.248, 6.187, 5.351], [5.699, 1.306, 9.261], [1.017, 6.368, 7.827], [5.783, 4.693, 5.769], [9.318, 7.638, 8.455], [0.774, 4.992, 12.344], [0.652, 3.974, 11.123], [0.48, 7.502, 12.797], [3.085, 1.892, 11.298], [2.549, 1.234, 12.674], [8.778, 4.847, 6.286], [5.849, 10.127, 11.278], [7.301, 9.563, 6.825], [8.658, 9.953, 6.046], [1.8, 3.319, 14.295], [3.102, 8.054, 12.434], [10.303, 7.266, 7.211], [7.393, 1.84, 11.22], [10.142, 0.188, 8.142], [4.367, 7.405, 7.516], [8.246, 2.944, 10.348], [7.586, 9.566, 8.428], [0.325, 8.695, 6.557], [10.347, 1.604, 8.909], [0.586, 2.57, 6.282], [9.602, 3.392, 11.166], [6.732, 8.081, 6.423], [9.363, 9.472, 10.462], [4.655, 8.014, 10.072], [9.7, 10.298, 22.333], [6.2, 7.576, 22.532], [2.701, 9.05, 23.918], [6.014, 7.096, 15.032], [4.442, 2.654, 24.342], [0.947, 1.213, 22.812], [6.194, 5.046, 22.336], [0.947, 6.462, 22.819], [7.981, 7.168, 16.848], [6.203, 9.049, 23.923], [4.368, 1.013, 17.248], [2.198, 0.857, 15.233], [7.948, 1.212, 22.819], [2.676, 6.138, 18.855], [7.946, 2.651, 24.347], [6.265, 3.324, 18.626], [0.95, 10.345, 24.285], [2.698, 7.575, 22.53], [4.275, 8.963, 20.49], [9.672, 4.763, 20.246], [2.697, 2.326, 22.526], [0.916, 3.676, 20.293], [9.694, 3.798, 23.923], [0.894, 7.328, 18.946], [4.63, 6.179, 20.572], [6.665, 5.821, 18.482], [11.302, 2.348, 18.683], [7.899, 3.622, 20.64], [2.695, 3.797, 23.919], [7.954, 10.345, 24.295], [6.162, 4.849, 13.447], [7.909, 6.211, 20.686], [4.45, 7.906, 24.342], [1.014, 8.87, 20.316], [4.327, 0.929, 20.499], [6.231, 4.712, 20.271], [2.556, 10.18, 20.121], [1.662, 4.651, 15.77], [0.947, 2.651, 24.343], [4.448, 6.462, 22.817], [9.699, 7.576, 22.531], [7.96, 2.158, 19.188], [2.734, 4.615, 20.24], [9.697, 2.328, 22.53], [3.005, 10.322, 16.73], [2.821, 3.027, 18.885], [4.452, 10.348, 24.294], [0.952, 7.903, 24.346], [0.936, 0.95, 20.663], [9.768, 10.101, 20.153], [6.206, 10.296, 22.337], [6.198, 2.324, 22.533], [9.681, 6.155, 18.788], [9.701, 9.049, 23.92], [7.948, 6.461, 22.82], [0.89, 6.177, 20.675], [4.55, 3.653, 20.512], [4.448, 1.212, 22.816], [7.938, 5.094, 24.297], [2.704, 10.297, 22.332], [7.998, 8.966, 20.443], [6.194, 3.8, 23.922], [8.052, 0.926, 20.761], [10.243, 9.436, 15.465], [6.154, 9.926, 20.253], [9.689, 5.048, 22.339], [7.952, 7.902, 24.348], [2.695, 5.046, 22.336], [8.076, 7.487, 19.098], [0.94, 5.094, 24.293], [4.443, 5.097, 24.294], [1.877, 11.062, 18.304], [4.64, 2.148, 18.871], [4.712, 2.11, 11.512], [3.781, 8.946, 15.421], [9.414, 10.645, 14.478], [6.125, 8.311, 18.822], [8.798, 5.864, 12.404], [7.222, 6.521, 13.396], [6.394, 0.779, 18.851], [4.631, 4.312, 14.634], [2.819, 8.768, 18.334], [10.412, 5.72, 14.66], [0.878, 6.884, 16.79], [4.162, 7.674, 14.04], [6.338, 4.728, 16.105], [9.604, 0.944, 18.668], [3.425, 5.865, 14.166], [6.312, 6.311, 16.758], [3.532, 4.327, 16.281], [9.71, 1.632, 15.164], [9.773, 7.349, 15.792], [9.463, 3.432, 18.713], [7.766, 10.41, 14.559], [9.715, 8.638, 18.573], [4.683, 6.76, 17.126], [4.23, 7.513, 19.103], [8.566, 7.722, 14.274], [0.909, 3.462, 17.016]]}, "run_times": ["melt and quench of 2 cells with the learned potential PET-MAD, 64 runs (171 atoms): 4,347 to 7,940 s each on 4 vCPUs (AMD EPYC).", "r²SCAN relaxation, 126 runs (171 atoms): 133 to 1,594 s each on 16 vCPUs (AMD EPYC, Intel Xeon).", "HSE06 single point, 4 runs (171 atoms): 742 to 1,314 s each on 16 vCPUs (AMD EPYC)."]}